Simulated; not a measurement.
{"formula": "SnO", "space_group": "P4/nmm", "property": "a structure, formation energy and energy above competing phases from up to four learned potentials", "method": {"name": "a look by learned potentials, starting from the crystal as relaxed in r²SCAN+rVV10", "program": "UPET 0.3.1; MACE 0.3.16; ASE 3.30", "run_in": "the learned potential PET-MAD", "as_run": ["Learned potentials relaxed the crystal again, with its symmetry kept, so the structure and all values here come from their relaxations and not from DFT's. They give no moments and no gap. This is PET-MAD's structure."], "in_general": "Up to four learned potentials, and not DFT, relax the crystal, its elements and its likeliest competing phases: PET-MAD 1.6 and PET-OMATPES, which learned r²SCAN, and PET-OMat and MACE-MPA-0, which learned PBE. The first that suits it gives the values. None has dispersion or tells magnetic orders apart. For nine in ten dense, nonmagnetic crystals, volume was within 1% of r²SCAN's, and energy above competing phases within 25 meV per atom. ASE relaxes each structure, and our own scripts compare their energies. A gas is taken as a solid, with a fixed correction to r²SCAN's gas in the potentials that learned that functional.", "caveats": ["This crystal's bonds form no network in three dimensions. If its parts are held together only weakly, the volume can be far off, since the energy then changes little with the gaps between them and no potential has dispersion."]}, "notes": ["potential | learned from | space group | volume (Å³ per atom) | formation energy (eV per atom) | height above the lowest mixture (meV per atom) | height above the formula's lowest other listed structure (meV per atom)", "Fixed settings of the potentials' relaxations of a crystal and its competing phases, unless a run says otherwise: BFGS moves the atoms and the cell together, in steps of up to 0.15 Å, until the forces are under 0.003 eV/Å or ten energies in a row lie within 0.04 meV per atom. It stops after 300 steps, or fewer in a cell of over 20 atoms, and has then settled only if its energy moved by under 2 meV per atom in the last fifth of those steps."], "caution": "Some of these results are doubtful; see the notes after them.", "structure": {"origin_choice": 2, "cell": {"a": 3.794, "c": 4.767}, "sites": [["Sn", "2c", 0.25, 0.25, 0.2403], ["O", "2a", 0.75, 0.25, 0]], "relaxed_in": "r²SCAN+rVV10", "starting_structure": "a measured one from the Crystallography Open Database"}, "values": {"volume_in_a_learned_potential_at_its_own_relaxed_structure_in_Å³_per_atom": 18.65, "formation_energy_in_a_learned_potential_at_its_own_relaxed_structures_in_eV_per_atom": -1.357, "energy_above_competing_phases_in_a_learned_potential_at_its_own_relaxed_structures_in_meV_per_atom": 38}, "notes_on_the_results": {"notes": ["Learned potentials relaxed the crystal again, with its symmetry kept, so the structure and all values here come from their relaxations and not from DFT's. They give no moments and no gap. This is PET-MAD's structure.", "Relaxed SnO: space group P4/nmm, 4 atoms in the primitive cell, 18.65 Å³ per atom, 6.00 g/cm³", "{\"group\": \"P4/nmm\", \"origin\": 2, \"cell\": {\"a\": 3.814, \"c\": 5.127}, \"sites\": [[\"Sn\", \"2c\", 0.25, 0.25, 0.2242], [\"O\", \"2a\", 0.75, 0.25, 0]]}", "Neighbours: Sn has 4 O at 2.23 Å [SnO₄, all to one side, with angles of 75 and 118°]. O has 4 Sn at 2.23 Å. The shortest Sn–Sn distance is 3.54 Å.", "The strongest bonds, judged by their lengths, form layers, and the shortest contact between those is Sn–Sn at 3.91 Å.", "PET-MAD | r²SCAN | P4/nmm | 18.65 | −1.357 | 38 | 2", "PET-OMATPES | r²SCAN | P4/nmm | 17.70 | −1.347 | 38 | −16", "PET-OMat | PBE | P4/nmm | 18.64 | −1.293 | −26 | −9", "MACE-MPA-0 | PBE | P4/nmm | 19.08 | −1.242 | −19 | −15", "Each potential's energies are on its own scale. It relaxed the elements too, and the listed phases that were likeliest to compete: 7 compounds of other formulas and one other structure of this formula. In PET-MAD the energy above these competing phases is 38 meV per atom, which is the height above the mixture. The crystal lies within 5 meV per atom of the lowest other listed structure in that potential, which counts as a tie.", "In PET-MAD and PET-OMATPES, the lowest mixture is 75% SnO₂ (from the Materials Project, space group P4_2/mnm) and 25% elemental Sn (space group Fd-3m), by atoms. In PET-OMat, it is 92% Sn₅O₆ (from the Materials Project, space group P2_1/c) and 8% elemental Sn (space group Fd-3m), by atoms. In MACE-MPA-0, it is 88% Sn₃O₄ (structure by analogy, space group P4_2/mbc) and 12% elemental Sn (space group Fd-3m), by atoms. In each potential, the formula's lowest other listed structure is SnO (structure by analogy, space group Pca2_1).", "The two that learned r²SCAN differ by 5% in volume, so the structure above is doubtful, and the other's may be the nearer to r²SCAN's own. This crystal's bonds form no network in three dimensions. If its parts are held together only weakly, the volume can be far off, since the energy then changes little with the gaps between them and no potential has dispersion.", "Relaxing the crystal took 11 steps in PET-MAD, 14 steps in PET-OMATPES (from PET-MAD's result), 14 steps in PET-OMat and 12 steps in MACE-MPA-0."], "on_the_method": {"caveats": ["The two that learned r²SCAN differ by 5% in volume, so the structure above is doubtful, and the other's may be the nearer to r²SCAN's own."]}}, "run_times": {"this_calculation": ["The learned potentials MACE-MPA-0, PET-MAD, PET-OMat and PET-OMATPES, relaxation in each, 14 runs: from 18 s (2 atoms) to 1.9 min (22 atoms) on 4 vCPUs, summing to 13 min."]}}